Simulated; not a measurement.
{"formula": "Li6Fe5O12", "space_group": "C2", "property": "magnetic ground state among collinear orders", "method": {"name": "r²SCAN+U (U = 2.5 eV on Fe)", "program": "dft", "known_error": "On oxides and halides with a U in our tests, it told rightly whether a magnet has a net moment or is an antiferromagnet in 158 of 184, missed measured ordered moments by 0.3 μB on average, and gave an order to 10 of 11 that really have none. Its competing phases and elements may have used any of our builds. Put on one zero, their energies agreed within 0.13 meV per atom in nine of ten, but about one magnetic run in fifty ended in another state."}, "notes": ["The moments are spins alone, and a site's is that within a sphere whose radius is about 0.4 of its atom's shortest bond.", "A label such as Fe1 counts that element's sites, in the structure's order.", "In our tests on oxides, the gap in r²SCAN with a U missed measured ones by 0.5 eV on average, and was about as often too wide as too narrow."], "caution": "Some of these results are doubtful; see the notes after them.", "values": {"magnetic_order": "ferrimagnetic", "kind_of_order_is_decided_in_this_method": true, "net_moment_μB_per_formula_unit": 12.0, "magnetisation_T": 0.67, "site_moments_μB": {"Fe1": 3.45, "Fe2": 3.86, "Fe3": -3.86, "Fe4": 3.35, "O2": 0.06, "O3": 0.06, "O4": 0.15, "O5": -0.03, "O6": 0.1}, "list_of_orders": [{"order": "the ground state's order (spins opposed in all of the Fe2–Fe3 pairs at 2.89 Å, none of the Fe1–Fe4 pairs at 2.91 Å, all of the Fe3–Fe4 pairs at 2.96 Å, none of the Fe2–Fe4 pairs at 3.93 Å, none of the Fe1–Fe4 pairs at 3.96 Å and all of the Fe3–Fe4 pairs at 3.98 Å)", "energy_meV_per_magnetic_atom": -47}, {"order": "spins opposed in none of the Fe2–Fe3 pairs at 2.89 Å, all of the Fe1–Fe4 pairs at 2.91 Å, none of the Fe3–Fe4 pairs at 2.96 Å, none of the Fe2–Fe4 pairs at 3.93 Å, none of the Fe1–Fe4 pairs at 3.96 Å and all of the Fe3–Fe4 pairs at 3.98 Å", "energy_meV_per_magnetic_atom": -39}, {"order": "spins opposed in all of the Fe2–Fe3 pairs at 2.89 Å, all of the Fe1–Fe4 pairs at 2.91 Å, none of the Fe3–Fe4 pairs at 2.96 Å, all of the Fe2–Fe4 pairs at 3.93 Å, none of the Fe1–Fe4 pairs at 3.96 Å and all of the Fe3–Fe4 pairs at 3.98 Å", "energy_meV_per_magnetic_atom": -23}, {"order": "parallel spins", "energy_meV_per_magnetic_atom": 0}, {"order": "spins opposed in all of the Fe2–Fe3 pairs at 2.89 Å, none of the Fe1–Fe4 pairs at 2.91 Å, none of the Fe3–Fe4 pairs at 2.96 Å, all of the Fe2–Fe4 pairs at 3.93 Å, all of the Fe1–Fe4 pairs at 3.96 Å and all of the Fe3–Fe4 pairs at 3.98 Å", "energy_meV_per_magnetic_atom": 13.2}]}, "structure": {"cell": {"a": 5.267, "b": 8.507, "c": 9.391, "beta": 97.49}, "sites": [["Li", "2a", 0, 0, 0], ["Li", "2a", 0, 0.3316, 0], ["Li", "4c", 0.2317, 0.1672, 0.2389], ["Li", "4c", 0.2496, 0.847, 0.2438], ["Fe", "2a", 0, 0.6786, 0], ["Fe", "2b", 0, 0.1868, 0.5], ["Fe", "2b", 0, 0.8295, 0.5], ["Fe", "4c", 0.2433, 0.508, 0.2499], ["O", "4c", 0.0667, 0.0096, 0.3632], ["O", "4c", 0.0759, 0.5114, 0.8642], ["O", "4c", 0.1219, 0.8289, 0.8848], ["O", "4c", 0.1462, 0.1544, 0.8751], ["O", "4c", 0.1552, 0.3406, 0.3706], ["O", "4c", 0.1656, 0.6855, 0.3838]], "relaxed_in": "r²SCAN+U (U = 2.5 eV on Fe)", "starting_structure": "a calculated one from the Materials Project"}, "ground_state": {"method": "r²SCAN+U", "program": "dft", "energy_above_hull_meV_per_atom": 43}, "notes_on_the_results": {"notes": ["By their coarse meshes of k-points, the list's energies can be several meV off.", "Spins are opposed in all of the Fe2–Fe3 pairs at 2.90 Å and in none of the Fe1–Fe4 pairs at 2.91 Å. The pairs that O bridges at over 140° are Fe–O–Fe at 3.93 Å (164 to 169°), half opposed; and Fe–O–Fe at 4.00 Å (179°), all parallel.", "This is the lowest state found from 22 collinear starts. The list's distances and energies, per Fe, are from rougher runs with fewer k-points, on the structure relaxed from parallel spins. With the two compared states relaxed and with the full k-points, this state lies 52 meV per Fe below parallel spins. The list leaves out further states, from −15.5 up.", "The electrons with a U may settle in several states, and this is the lowest that a search found in this cell."]}}